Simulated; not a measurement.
{"formula": "Ba2Ti2Fe2As4O", "space_group": "I4/mmm", "property": "a calculation that gave no result", "of": {"calculation": "the Boltzmann equation for a magnet"}, "method": {"name": "An attempt at harmonic phonons and their coupling to each spin's electrons by linear response in PBEsol, without spin–orbit coupling, and then at the Boltzmann equation", "program": "dft"}, "notes": ["The remaining notes are on the crystal's structure and ground state.", "In square sheets of Fe in tetrahedra, r²SCAN gives moments that are too large, and often a gap. Real crystals with such sheets are mostly metals, with smaller moments or, as in FeSe and LiFeAs, no magnetic order.", "r²SCAN can give a metal moments that are too large, or that the real one lacks, and can choose the wrong order."], "caution": "The crystal's structure or ground state is in some doubt; see the notes after the results.", "structure": {"cell": {"a": 4.043, "c": 27.907}, "sites": [["Ba", "4e", 0, 0, 0.132], ["Ti", "4c", 0, 0.5, 0], ["Fe", "4d", 0, 0.5, 0.25], ["As", "4e", 0, 0, 0.2991], ["As", "4e", 0, 0, 0.4362], ["O", "2a", 0, 0, 0]], "relaxed_in": "r²SCAN", "starting_structure": "a measured one from the Crystallography Open Database"}, "ground_state": {"method": "r²SCAN", "program": "dft", "energy_above_hull_meV_per_atom": 1, "magnetic_order": "ferrimagnetic"}, "notes_on_the_results": {"notes": ["It was stopped before it finished.", "The remaining notes are on the crystal's structure and ground state.", "In its magnetic order, a distortion strains the crystal by up to 0.7%, which is averaged out in the structure that is given."]}, "run_times": {"this_calculation": ["PBEsol single point (22 atoms, 20 k-points, spin-polarised): 21 s on 4 vCPUs (Intel Xeon).", "PBEsol single point (22 atoms, 280 k-points, spin-polarised): 1.8 min on 16 vCPUs (Intel Xeon).", "PBEsol relaxation (22 atoms, 80 k-points, spin-polarised, 6 steps): 42 s on 16 vCPUs (Intel Xeon).", "PBEsol DFPT electron–phonon coupling with its ground state and Boltzmann resistivity, unfinished (22 atoms, 162 k-points, 6-point q-mesh, spin-polarised): 20 h on 60 vCPUs (Intel Xeon).", "Together these used 1201 vCPU-hours."]}}